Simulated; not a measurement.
{"formula": "BaLaCuS3", "space_group": "Pnma", "property": "band gap", "method": {"name": "HSE06, without phonons or spin–orbit coupling, but for the values that name the coupling", "program": "dft", "known_error": "In our tests on 80 compounds of Cu or Ag, HSE06 missed the measured gap by 0.35 eV on average, and was usually too narrow."}, "notes": ["The remaining notes are on the crystal's structure and ground state.", "A crystal with this formula and space group has been made, but this one began from another, predicted structure, and needn't have the same arrangement of atoms."], "caution": "The crystal's structure or ground state is in some doubt; see the notes after the results.", "structure": {"cell": {"a": 9.167, "b": 4.178, "c": 15.4}, "sites": [["Ba", "4c", 0.0727, 0.25, 0.1984], ["La", "4c", 0.3016, 0.25, 0.9535], ["Cu", "4c", 0.1349, 0.25, 0.6336], ["S", "4c", 0.192, 0.25, 0.7807], ["S", "4c", 0.3426, 0.25, 0.546], ["S", "4c", 0.492, 0.25, 0.1041]], "relaxed_in": "r²SCAN", "starting_structure": "a calculated one from the Open Quantum Materials Database"}, "values": {"band_gap_eV": 2.19, "gap_type": "direct", "valence_top_at": "Γ", "conduction_bottom_at": "Γ", "least_direct_gap_eV": 2.19, "band_gap_with_spin_orbit_eV": 2.18}, "ground_state": {"method": "r²SCAN", "program": "dft", "energy_above_hull_meV_per_atom": 26, "band_gap_eV": 1.59, "magnetic_order": "none"}, "notes_on_the_results": {"notes": ["The gap with spin–orbit coupling is HSE06's, less the 0.01 eV that the coupling takes from the gap in r²SCAN on this structure.", "The remaining notes are on the crystal's structure and ground state.", "The crystal lies 26 meV per atom above another structure of this formula, one from the Materials Project in space group Pnma too but with its atoms arranged differently."]}, "run_times": {"this_property": ["HSE06 single point with band energies (24 atoms, 24 k-points, bands at 4 k-points): 33 s on 32 vCPUs (Intel Xeon).", "r²SCAN+SOC single point with band energies (24 atoms, 16 k-points, with a search for the band edges over many further k-points): 81 s on 16 vCPUs (Intel Xeon).", "Together these used 39 vCPU-minutes.", "Of these, the runs added for a study of the band edges with spin–orbit coupling (methods run: r²SCAN+SOC) used 22 vCPU-minutes.", "A calculation may also rest on runs that weren't added for it."]}}